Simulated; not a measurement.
{"formula": "SrAuSn", "space_group": "P-6m2", "property": "Mössbauer parameters", "of": {"nucleus": "119Sn"}, "method": {"name": "r²SCAN", "program": "dft", "known_error": "In our tests its isomer shifts missed 27 measured ones by 0.12 mm/s on average, and its splittings were typically a quarter off, and too large for tin(II)."}, "notes": ["The parameters are for atoms at rest. Velocities are for the γ ray of 23.87 keV. The splitting has the sign of eQVzz, for the excited level's tabulated quadrupole moment Q of −132 mb (Stone, IAEA, INDC(NDS)-0833, 2021).", "The isomer shift is against CaSnO₃ or SnO₂, from the density at the nucleus by a straight line that is fitted to the measured shifts of 27 sites. How well it ranks similar crystals hasn't been tested.", "Spin–orbit coupling is left out, which can move the gradients at and beside Au and Sn. In our tests it moved some heavy elements' by next to nothing, and Bi's in Bi₂Se₃ by over half."], "values": {"sites": {"Sn": {"isomer_shift_mm_per_s": 1.98, "quadrupole_splitting_mm_per_s": -1.12, "Vzz_1e21_V_per_m2": 13.5, "asymmetry": 0, "Vzz_axis": "along c"}}}, "structure": {"cell": {"a": 4.825, "c": 4.058}, "sites": [["Sr", "1a", 0, 0, 0], ["Au", "1d", "1/3", "2/3", 0.5], ["Sn", "1f", "2/3", "1/3", 0.5]], "relaxed_in": "r²SCAN", "starting_structure": "a calculated one from the Alexandria database"}, "ground_state": {"method": "r²SCAN", "program": "dft", "energy_above_hull_meV_per_atom": 21, "magnetic_order": "none"}, "notes_on_the_results": {"notes": ["By Löwdin's projections, Sn's valence shell holds 1.41 s and 3.09 p electrons, of which the p orbital along the axis of Vzz holds 0.93 electrons, and the two across it 1.08 each on average. These counts move charge from anions to cations, so they compare only between sites with like neighbours, and to about 0.03 electron. In our tests an imbalance of under 0.2 electron followed the gradient poorly. In a few test crystals an s electron was worth about +3.6 mm/s of shift, and a p electron −0.4.", "The remaining notes are on the crystal's structure and ground state.", "The crystal lies 21 meV per atom above another structure of this formula, a measured one (COD 1510302) in space group Pnma."]}, "run_times": {"this_property": ["r²SCAN single point with electric field gradients (3 atoms, 14,812 k-points): 27 s on 16 vCPUs (Intel Xeon).", "r²SCAN single point with electric field gradients (3 atoms, 5,780 k-points): 76 s on 4 vCPUs (Intel Xeon).", "r²SCAN single point (3 atoms, 3,136 k-points): 40 s on 4 vCPUs (Intel Xeon).", "Together these used 15 vCPU-minutes."]}}